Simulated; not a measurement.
{"film": "amorphous In–Ga–Zn oxide (In:Ga:Zn = 5:1:6)", "defect": "one H in an oxygen vacancy", "method": "Plane-wave PAW DFT in VASP 6.6.1, with the potentials In_d, Ga_d_GW, Zn, O and H, at 450 eV, in a periodic amorphous cell of about 72 metal atoms, made self-consistent at the one k-point (¼, ¼, ¼). Each run begins with a rough one in PBEsol, which in a charged cell gives a BRMIX warning, as it starts from neutral atoms. Every run is a single point at a structure that r²SCAN relaxed in our DFT code, in a cell that a learned potential had quenched. A defect's structure is a minimum from a search about one site. It needn't be the lowest there, nor its charge the stable one. The cell has one defect for about 100 O, and a uniform background cancels any charge. Its O are matched to the perfect film's by the least movement, which also names any vacant site, and a distance from the defect is from the nearest of that site and its H. r²SCAN and LAK are meta-GGAs, and HSE06 is a screened hybrid. A shift is a core electron's binding energy, as XPS sees it, less its element's mean in the perfect cell. An initial-state shift has no hole, and is that of the depth of r²SCAN's 1s level, for the metals too. A shift with the hole comes from the cost in total energy of taking an electron from one atom's O 1s, In 3d, Ga 2p or Zn 2p shell and out of the cell, while the valence electrons relax, without spin, and the atoms and the other core electrons are held. That cost less the 1s level's depth is set against its mean over eight O, or two atoms of that metal, drawn at random from the perfect cell, and the difference is added to the initial-state shift. A defect's cell is aligned with the perfect one on the levels of the half of the atoms that lie furthest from the defect. The atoms described are any hydroxyl's O, the nearest metal to any H on metal and, where electrons are trapped, the nearby metal or pair of metals whose spheres gain most s electrons in r²SCAN. Beside an H, those must also match the metals that hold the electrons in our DFT code. If that leaves no O or no metal, the most changed one is added, which is that within 4 Å whose 1s level the defect moves most, up or down. In, Ga and Zn count as bonded to O within 2.65, 2.35 and 2.5 Å, and to H within 2.45, 2.2 and 2.25, and H to O within 1.3.", "film's_making": "The film is modelled by 7 cubic, periodic and stoichiometric cells of 162 atoms, with no surface and no hydrogen of their own. A learned potential cooled each from a melt, at 10 K/ps from 1,900 to 700 K, at no pressure. 1 more of this film's cells was dropped for beginning to crystallise. r²SCAN relaxed the cells to zero pressure, though a cube keeps a shear stress of about 1 GPa, and aged them: it put a vacancy (neutral, and +2) or a proton at each O, or a hydride beside each metal atom, relaxed, undid that and relaxed again, and kept any form that was over 0.04 eV lower with no O–O or metal–metal bond. A wider search can still find lower ones. A sputtered or ALD film isn't made so, and its structure may differ.", "known_errors": "An initial-state shift can have the wrong sign beside a defect: in our first 450 or so defects, r²SCAN's hole added 0.4 to 1.0 eV at a hydroxyl, and took 0.3 to 1.0 eV from a metal with trapped electrons, 0.2 ± 0.1 from a hydride's metal and 0.1 ± 0.2 from an O beside a vacancy. Beside a charged defect that was alone, with no free carriers, the shifts would be roughly 0.2 eV higher for each positive charge and lower for each negative one, which can be 100% of them, and that isn't added. The few drawn atoms leave the zero of the shifts with a hole unsure by about 0.04 eV, or 8% of a shift of 0.5 eV. In five defects' cells, a cutoff of 600 eV or four k-points moved r²SCAN's shifts by at most 0.01 eV, or 2% of their mean size. Between gases, such shifts were within about 5% of those of PySCF with all electrons, though each metal had only two or three gases. No larger cell was tried, and no second code has repeated a film.", "lab_check": "Against hydroxyls' measured O 1s shifts in eight crystalline hydroxides and oxyhydroxides, r²SCAN's were 14% (0.16 eV) off on average, mostly too small, which passes our bar of 25%. LAK's and HSE06's were 12% off. In amorphous InGaZnO₄, ZnGa₂O₄ and ZnAl₂O₄, seven separations of O 1s from a metal's line, less the same in that metal's own oxide, were 92% (0.23 eV) off in r²SCAN, which misses that bar, though the sources themselves scatter by 0.1 to 0.3 eV. The shifts of metal–metal bonds in GaSe and InSe had the right sign and were 33% too small, but are too few for a test. No shift at a vacancy or a hydride was checked.", "series": "XPS shifts: single H atoms in oxygen vacancies in amorphous In–Ga–Zn oxide (In:Ga:Zn = 5:1:6)", "cell": {"name": "cell 1, site 137", "atoms_with_no_defect": "In30 Ga6 Zn36 O90", "side_Å": 12.66, "film's_density_g/cm³": 6.14}, "charge": "−1", "hydrogen_is": "H on metal", "metals_about_the_vacant_site_in_the_perfect_film": "InZn3", "atoms_within_4_Å_of_the_defect_or_described_below,_by_their_numbers_in_this_cell,_xyz_in_Å": "the vacant site: 1.43 -0.91 2.05; H 161: 0.00 0.00 0.00; Zn 53: 2.80 -0.14 2.52; Zn 70: 0.81 0.64 1.31; In 18: -0.96 0.43 -1.51; In 27: 0.55 -2.24 3.33; Zn 71: 0.67 -2.20 0.39; O 127: -0.69 -1.68 1.66; O 95: 1.80 -3.30 1.87; O 78: 2.33 1.24 -0.25; O 146: 4.05 -0.98 1.07; O 117: -2.77 0.31 -0.31; Zn 67: -2.18 -0.26 1.76; O 93: 3.16 -0.79 4.31; O 75: -0.18 2.42 -1.48; O 96: -1.10 -1.70 -2.02; O 97: -0.83 0.72 2.84; O 121: 1.82 -1.96 -1.15; O 145: 0.81 0.22 -2.89; O 131: 0.52 2.61 1.55; Zn 66: 3.73 -2.90 1.47; Zn 64: -0.09 0.59 4.59; O 99: 0.25 -1.22 5.15; Zn 58: 0.77 -1.76 -2.87; In 0: 1.86 2.07 -2.23; O 156: 3.67 1.81 2.64; In 22: 3.40 -0.56 -0.99; Ga 35: 0.10 3.66 0.12; Zn 48: 1.74 2.62 3.10; O 105: 1.52 1.77 4.83; O 147: 1.40 -3.57 4.90; O 140: -0.42 -3.91 0.29; O 100: -1.83 3.47 0.37; In 19: -1.63 2.63 2.47", "about_this_form": ["In r²SCAN this form's highest filled level lies over the conduction edge or within 0.3 eV of it, so in a larger cell the band may take its electrons.", "Its H is bonded as at charge +1, and metals nearby trap the two further electrons. Except in Ga-rich films with no In, such forms nearly always lie over their site's form at +1 in HSE06, even with the Fermi level at the conduction edge."], "atoms": [{"line": "O 1s of atom 140", "is": "the most changed O within 4 Å", "neighbours_(and_how_many_O_each_metal_has)": "Zn at 2.03 Å (4 O), In at 2.10 Å (5 O), In at 2.11 Å (6 O), In at 2.17 Å (6 O)", "from_the_defect_Å": 3.94, "in_the_perfect_film": "Zn at 1.99 Å (4 O), In at 2.09 Å (5 O), In at 2.18 Å (5 O), In at 2.28 Å (6 O)", "moved_from_there_Å": 0.37, "initial-state_shift_in_r²SCAN_eV": -0.2, "of_which_the_change_from_the_perfect_film_eV": -0.61, "shift_with_the_hole_eV": {"r²SCAN": -0.12, "LAK": -0.13, "HSE06": -0.11}}, {"line": "Zn 2p of atom 70", "is": "a metal with a share of the trapped electrons", "neighbours": "O at 2.00, 2.24 and 2.26 Å; H at 1.67 Å; nearest metal Zn at 2.46 Å", "from_the_defect_Å": 1.67, "in_the_perfect_film": "O at 1.94, 1.94, 1.98, 2.12 and 2.33 Å; nearest metal Zn at 2.75 Å", "moved_from_there_Å": 0.2, "s_electrons_gained_in_r²SCAN": 0.07, "initial-state_shift_in_r²SCAN_eV": 0.7, "of_which_the_change_from_the_perfect_film_eV": 1.04, "shift_with_the_hole_eV": {"r²SCAN": -0.33, "LAK": -0.42, "HSE06": -0.46}}, {"line": "Zn 2p of atom 53", "is": "a metal with a share of the trapped electrons", "neighbours": "O at 1.93, 2.08 and 2.13 Å; nearest metal Zn at 2.46 Å", "from_the_defect_Å": 1.64, "in_the_perfect_film": "O at 1.92, 1.96, 1.97 and 2.01 Å; nearest metal Zn at 3.00 Å", "moved_from_there_Å": 0.4, "s_electrons_gained_in_r²SCAN": 0.1, "initial-state_shift_in_r²SCAN_eV": 0.67, "of_which_the_change_from_the_perfect_film_eV": 0.54, "shift_with_the_hole_eV": {"r²SCAN": -0.22, "LAK": -0.28, "HSE06": -0.34}}], "other_atoms_within_4_Å": {"columns": "the atom (and its neighbours), its distance from the defect in Å, its initial-state shift in r²SCAN, and the change in that from the perfect film, in eV", "rows": ["In 18 (5 O and 1 H, was 6 O) 1.84 -0.15 0.26", "In 27 (5 O) 2.04 0.32 0.11", "Zn 71 (4 O) 2.24 0.39 0.39", "O 127 (In2Zn2, was InZn3) 2.29 -0.55 -0.12", "O 95 (In3Zn2, was In3Zn) 2.42 0.05 0.19", "O 78 (In2Zn2) 2.65 -0.32 -0.16", "O 146 (InGaZn2) 2.79 0.49 -0.02", "O 117 (In2Zn2) 2.80 0.05 0.41", "Zn 67 (5 O) 2.81 -0.25 0.06", "O 93 (InZn2) 2.84 -0.06 -0.12", "O 75 (In2GaZn) 2.85 0.09 -0.10", "O 96 (In3Zn) 2.86 0.08 0.09", "O 97 (InZn3) 2.90 -0.48 0.19", "O 121 (InZn3) 2.91 0.49 0.18", "O 145 (In2Zn2) 3.01 -0.26 0.00", "O 131 (InGaZn2) 3.08 -0.09 -0.29", "Zn 66 (4 O) 3.09 -0.20 -0.09", "Zn 64 (4 O) 3.32 -0.13 0.05", "O 99 (InZn3) 3.33 0.10 0.06", "Zn 58 (4 O) 3.45 0.07 0.07", "In 0 (6 O) 3.57 0.04 -0.09", "O 156 (GaZn3) 3.57 0.43 -0.36", "In 22 (5 O) 3.59 0.39 0.10", "Ga 35 (5 O) 3.66 -0.07 -0.11", "Zn 48 (4 O) 3.70 0.01 -0.14", "O 105 (InZn3) 3.86 -0.02 -0.10", "O 147 (In3Zn) 3.89 -0.26 -0.07", "O 100 (In2GaZn) 3.94 0.07 -0.01", "In 19 (6 O, was 7 O) 3.96 -0.05 -0.07"]}, "initial-state_shifts_in_r²SCAN_of_the_cell's_89_O": {"mean_change_from_the_perfect_film_of_the_18_within_4_Å_eV": -0.05, "greatest_eV": {"here": 0.98, "at_the_same_sites_in_the_perfect_film": 1.07}, "number_over_+0.8_eV": {"here": 1, "at_the_same_sites_in_the_perfect_film": 1}}, "rough_addition_to_the_shifts_beside_the_defect_if_it_were_alone,_with_no_background_or_free_carriers,_as_a_point_charge_in_the_film's_calculated_static_permittivity_eV": -0.2, "mean_seconds_for_one_hole_on_16_vCPUs,_with_the_last_two_starting_from_r²SCAN's_orbitals": {"the start in PBEsol": 264, "r²SCAN": 457, "LAK": 563, "HSE06": 2944}, "run_times": ["r²SCAN ground state, with core levels and field gradients, in VASP, 2 runs (162 atoms): 669 to 756 s each on 16 vCPUs (AMD EPYC).", "single points with a core hole in r²SCAN, then LAK, then HSE06, in VASP, 3 runs (162 atoms): 3,501 to 4,735 s each on 16 vCPUs (AMD EPYC).", "LAK ground state, with core levels and field gradients, in VASP (162 atoms): 704 s on 16 vCPUs (AMD EPYC).", "HSE06 ground state, with core levels and field gradients, in VASP (162 atoms): 3,045 s on 16 vCPUs (AMD EPYC)."]}